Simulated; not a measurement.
{"formula": "Zn3GeF8", "space_group": "Cm", "property": "effective masses", "method": {"name": "r²SCAN without spin–orbit coupling or phonons, as the bare bands' conductivity masses, averaged over each edge's carriers at 300 K", "program": "The DFT code and BoltzTraP2 26.3.1", "known_error": "In our tests against HSE06 with spin–orbit coupling, r²SCAN's mean masses were 8% off for the electrons of 12 semiconductors and 13% off for the holes of nine, which were mostly too light."}, "notes": ["A carrier's mass is the harmonic mean over directions.", "The distance to the next band is the least at one k-point, among the states within 0.1 eV of the edge.", "Values are capped at 50 mₑ. A heavier mass is only rough, and the interpolation's noise can make it far too light.", "Coordinates of k are in the reciprocal axes of the conventional cell.", "The remaining notes are on the crystal's structure and ground state.", "The gap of a halide in r²SCAN is typically 25 to 35% too narrow, by our tests."], "structure": {"cell": {"a": 11.859, "b": 4.043, "c": 8.553, "beta": 116.78}, "sites": [["Zn", "2a", 0, 0, 0], ["Zn", "2a", 0.0907, 0, 0.4676], ["Zn", "2a", 0.2743, 0, 0.9261], ["Ge", "2a", 0.3608, 0, 0.4214], ["F", "2a", 0.0947, 0, 0.87], ["F", "2a", 0.1039, 0, 0.2546], ["F", "2a", 0.2372, 0, 0.6773], ["F", "2a", 0.3198, 0, 0.1887], ["F", "2a", 0.4666, 0, 0.9897], ["F", "2a", 0.5437, 0, 0.4758], ["F", "2a", 0.8172, 0, 0.9472], ["F", "2a", 0.9073, 0, 0.4063]], "relaxed_in": "r²SCAN", "starting_structure": "a calculated one from the Alexandria database"}, "values": {"electron_mass_mₑ": 1.1, "electron_masses_by_direction_mₑ": {"along b": 0.75, "at 8° from a": 0.92, "at 8° from the normal to the ab plane": 4.6}, "electron_density_of_states_mass_mₑ": 1.4, "effective_density_of_conduction_states_at_300_K_per_cm3": 4.3e+19, "conduction_bottom_at": "zone-boundary point k = (0, 0, 0.5)", "distance_to_the_next_conduction_band_eV": 1.0, "hole_mass_mₑ": 3.0, "hole_masses_by_direction_mₑ": {"along b": 1.9, "along c": 2.1, "normal to the bc plane": "over 50"}, "hole_density_of_states_mass_mₑ": 6.0, "effective_density_of_valence_states_at_300_K_per_cm3": 3.7e+20, "valence_top_at": "zone-boundary point k = (0.5, 0.5, 0)", "distance_to_the_next_valence_band_eV": 0.55}, "ground_state": {"method": "r²SCAN", "program": "dft", "energy_above_hull_meV_per_atom": 109, "magnetic_order": "none"}, "notes_on_the_results": {"notes": ["Holes, whose edge lies at the zone-boundary point k = (0.5, 0.5, 0): 1.94 mₑ along b, 2.06 along c and 75 normal to the bc plane, with a harmonic mean of 2.96. Their density-of-states mass, with all bands and valleys, is 6.04 mₑ. At the edge's own wavevector, the next band lies 0.74 eV lower. Among the states within 0.1 eV of the edge, that vertical distance falls to about 0.55 eV."]}, "run_times": {"this_property": ["r²SCAN single point with band energies, 2 runs (12 atoms, 54 k-points): 11 s (bands at 1 k-point) and 32 s (bands at 85 k-points) on 4 vCPUs (AMD EPYC).", "r²SCAN single point with band energies, 4 runs (12 atoms, 54 k-points): from 16 s (bands at 281 k-points) to 25 s (bands at 320 k-points) on 16 vCPUs (AMD EPYC), summing to 77 s.", "BoltzTraP2, band interpolation and Boltzmann transport (12 atoms, 2 bands, 581 irreducible k-points): 6 s on 4 vCPUs (AMD EPYC).", "Together these used 24 vCPU-minutes."]}}